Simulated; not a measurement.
{"formula": "CsIn(HPO4)2", "space_group": "P-1", "property": "band gap under pressure", "method": {"name": "r²SCAN, from cells of slightly less and more volume with the shape and atoms relaxed, at 0 K", "program": "dft", "known_error": "In our tests of r²SCAN on nine mostly stiff crystals without moments, the gap's dE/d ln V was on average 1.0 eV from the measured one and its dE/dP 7 meV per GPa, though a soft crystal's error per GPa can be many times that."}, "notes": ["The remaining notes are on the crystal's structure and ground state.", "The gap in r²SCAN is typically 20 to 30% too narrow, by our tests."], "values": {"gap_slope_with_pressure_meV_per_GPa": 116, "gap_slope_with_log_volume_eV": -5.8, "least_direct_gap_slope_with_log_volume_eV": -5.82, "hydrostatic_bulk_modulus_GPa": 50.2}, "structure": {"cell": {"a": 7.411, "b": 9.13, "c": 9.836, "alpha": 65.46, "beta": 70.35, "gamma": 69.65}, "sites": [["Cs", "1a", 0, 0, 0], ["Cs", "2i", 0.1313, 0.1674, 0.5301], ["In", "1h", 0.5, 0.5, 0.5], ["In", "2i", 0.2982, 0.2834, 0.0501], ["H", "2i", 0.1155, 0.7299, 0.7438], ["H", "2i", 0.2292, 0.5443, 0.2814], ["H", "2i", 0.4339, 0.958, 0.7728], ["P", "2i", 0.0453, 0.4479, 0.7752], ["P", "2i", 0.409, 0.8796, 0.2331], ["P", "2i", 0.4092, 0.6546, 0.7833], ["O", "2i", 0.0559, 0.3772, 0.2144], ["O", "2i", 0.0974, 0.3195, 0.9238], ["O", "2i", 0.1034, 0.6194, 0.2549], ["O", "2i", 0.223, 0.7843, 0.7192], ["O", "2i", 0.2183, 0.4593, 0.6373], ["O", "2i", 0.2453, 0.0418, 0.2113], ["O", "2i", 0.3361, 0.5271, 0.9306], ["O", "2i", 0.3466, 0.748, 0.3854], ["O", "2i", 0.4039, 0.0784, 0.7574], ["O", "2i", 0.4471, 0.419, 0.3399], ["O", "2i", 0.4616, 0.8209, 0.0978], ["O", "2i", 0.4923, 0.2367, 0.1946]], "relaxed_in": "r²SCAN", "starting_structure": "a calculated one from the Open Quantum Materials Database"}, "ground_state": {"method": "r²SCAN", "program": "dft", "energy_above_hull_meV_per_atom": 0, "band_gap_eV": 4.92, "magnetic_order": "none"}, "notes_on_the_results": {"notes": ["With 2% less and more volume (steps of 0.02 in ln V), and the shape and atoms relaxed, the pressure changes by +1.06 and −0.95 GPa, which is a bulk modulus of 50.2 GPa. Each 1% of volume changes a by 0.45%, b by 0.23% and c by 0.34%, and the angles too.", "The r²SCAN gap changes by +115 meV when squeezed and by −117 meV when stretched, so dE/d ln V is −5.80 eV and dE/dP is 115.6 meV per GPa.", "The least direct gap changes by +115 meV when squeezed and by −118 meV when stretched, so its dE/d ln V is −5.82 eV and its dE/dP is 116.0 meV per GPa."]}, "run_times": {"this_property": ["r²SCAN relaxation in a fixed cell, 11 runs (42 atoms, 80 k-points): from 37 s (2 steps) to 1.8 min (6 steps) on 16 vCPUs (AMD EPYC), summing to 12 min.", "r²SCAN single point with band energies, 3 runs (42 atoms, 3×3×3 k-mesh, bands at 64 k-points): 25 to 30 s each on 16 vCPUs (AMD EPYC), summing to 84 s.", "Together these used 3.5 vCPU-hours."]}}